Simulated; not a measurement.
{"formula": "Nb2MoCr", "space_group": "P4/mmm", "property": "relaxed structure and formation energy", "method": {"name": "r²SCAN", "program": "dft", "known_error": "On magnetic metals in our tests, it missed measured formation enthalpies by 0.08 eV per atom and volumes by 2% on average. Its competing phases and elements may have used any of our builds. Put on one zero, their energies agreed within 0.13 meV per atom in nine of ten, but about one magnetic run in fifty ended in another state."}, "notes": ["A learned potential took the relaxation's first steps, and DFT finished it. No distortion of lower symmetry was looked for, except any that an order of spins or orbitals brings, so the crystal may be unstable against one.", "The hull is built from a list of measured and predicted phases of these elements, in the same method. Most of those were relaxed by a learned potential and then loosely by DFT, which in a few left the potential's cell as it was.", "In our tests the cohesive energies of 22 transition metals missed by 0.4 eV per atom on average, and a compound carries its elements' errors in proportion.", "The states at the Fermi level are averaged over about 0.1 eV.", "The formation energy is relative to bcc Nb, bcc Mo and antiferromagnetic bcc Cr.", "Our list of phases has no other structure of this formula, so none was compared.", "r²SCAN puts the magnetic metals Cr, Fe and Co too low in energy beside many of their compounds, so one that has been made can seem unstable, most of all where that element is among its competing phases. In our tests, the formation energies of CoSb, Co₂P, Zr₂Co, HfCo₂, FeGe, FeSi and Cr₃Si lay about 0.1 to 0.2 eV per atom above measured ones, but those of Pt's alloys with Cr or Fe (CrPt₃, FePt, FePt₃ and Fe₃Pt) lay about as far below.", "r²SCAN can give a metal moments that are too large, or that the real one lacks, and can choose the wrong order."], "values": {"formation_energy_eV_per_atom": 0.04, "energy_above_hull_meV_per_atom": 114, "cohesive_energy_eV_per_atom": 5.46, "band_gap_eV": 0.0, "states_at_fermi_level_per_eV_per_atom": 0.79, "unenhanced_sommerfeld_coefficient_mJ_per_K2_per_mol_of_atoms": 1.87, "density_g_per_cm3": 8.71, "volume_Å3_per_atom": 15.91, "magnetic_order": "antiferromagnetic", "kind_of_order_is_decided_in_this_method": true, "net_moment_μB_per_formula_unit": 0.0, "dimensions_of_bonding": 3, "is_polar": false, "nearest_neighbours_Å": {"Nb–Cr": 2.73, "Nb–Mo": 2.76}, "neighbours": {"Nb": "4 Cr at 2.73 Å, 4 Mo at 2.76 Å and 6 Nb (1 at 3.13, 4 at 3.16 and 1 at 3.22 Å)", "Mo": "8 Nb at 2.76 Å, 4 Mo at 3.16 Å and 2 Cr at 3.18 Å", "Cr": "8 Nb at 2.73 Å, 4 Cr at 3.16 Å and 2 Mo at 3.18 Å"}, "lowest_mixture_of_other_formulas": [{"formula": "Nb2Mo", "space_group": "I4/mmm", "share_of_atoms": 0.75, "formation_energy_eV_per_atom": -0.1, "structure_is_from": "Alexandria"}, {"formula": "Cr", "share_of_atoms": 0.25}], "energy_above_that_mixture_meV_per_atom": 114}, "structure": {"cell": {"a": 3.164, "c": 6.355}, "sites": [["Nb", "2g", 0, 0, 0.2537], ["Mo", "1c", 0.5, 0.5, 0], ["Cr", "1d", 0.5, 0.5, 0.5]], "relaxed_in": "r²SCAN", "before_relaxation": {"source": "a calculated one from the Alexandria database", "space_group": "P4/mmm", "cell": {"a": 3.175, "c": 6.339}, "sites": [["Nb", "2g", 0, 0, 0.2575], ["Mo", "1c", 0.5, 0.5, 0], ["Cr", "1d", 0.5, 0.5, 0.5]]}}, "run_times": {"relaxation_and_ground_state": ["The learned potential PET-OMat, first guess at the structure, which DFT may not use (4 atoms): 10 s on 4 vCPUs (AMD EPYC).", "r²SCAN single point, 13 runs: from 5 s (4 atoms, 486 k-points, light settings) to 35 s (8 atoms, 676 k-points, spin-polarised) on 4 vCPUs (AMD EPYC), summing to 3.3 min.", "r²SCAN relaxation, 5 runs (4 atoms, spin-polarised): from 16 s (576 k-points, 6 steps) to 27 s (576 k-points, 5 steps) on 4 vCPUs (AMD EPYC), summing to 1.8 min.", "r²SCAN relaxation, 6 runs (spin-polarised): from 15 s (8 atoms, 256 k-points, 7 steps) to 30 s (4 atoms, 3,388 k-points, 6 steps) on 16 vCPUs (AMD EPYC), summing to 2.2 min.", "r²SCAN single point, 4 runs (spin-polarised, light settings): from 13 s (4 atoms, 432 k-points) to 79 s (8 atoms, 256 k-points) on 4 vCPUs (AMD EPYC), summing to 2.2 min.", "r²SCAN single point (16 atoms, 128 k-points, spin-polarised, light settings): 37 s on 16 vCPUs (AMD EPYC).", "r²SCAN single point with band energies (8 atoms, 676 k-points, bands at 198 k-points, spin-polarised): 20 s on 16 vCPUs (AMD EPYC).", "Together these used 81 vCPU-minutes."]}}